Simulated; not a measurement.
{"formula": "MgZnTe2", "space_group": "Cm", "property": "piezoelectric response", "method": {"name": "r²SCAN+rVV10, from the Berry phases and stresses of strained cells, the Born charges and the vibrations at Γ, at 0 K, with the response to a field in r²SCAN", "program": "dft", "known_error": "In our tests of r²SCAN on three crystals like wurtzite, d₃₃ was 2 to 20% from the measured one, and a soft crystal's coefficients, or those whose electrons' and atoms' parts largely cancel, can be much further off."}, "notes": ["The coefficients are the independent ones of one domain, in Voigt's notation, with x along a and y in the plane of a and b. e is for a held strain, and d for a free crystal. Both change sign in the inverted crystal.", "The values leave out spin–orbit coupling.", "The remaining notes are on the crystal's structure and ground state.", "The gap in r²SCAN+rVV10 is typically 20 to 30% too narrow, by our tests.", "With spin–orbit coupling a gap in r²SCAN+rVV10 is usually too narrow, so it needn't be nearer the real one than the gap without."], "caution": "Some of these results are doubtful; see the notes after them.", "values": {"largest_longitudinal_e_C_per_m2": 0.09, "largest_longitudinal_d_pC_per_N": 2.5, "largest_shear_d_pC_per_N": 5.4, "size_of_hydrostatic_d_pC_per_N": 0.5, "largest_longitudinal_g_mV_m_per_N": 32.6, "largest_thickness_coupling_k2_percent": 0.1, "largest_shear_thickness_coupling_k2_percent": 0.5, "largest_clamped_film_e31f_C_per_m2": 0.13, "largest_harvesting_figure_GPa": 0.2, "e_C_per_m2": {"e11": -0.01, "e12": 0.05, "e13": 0.01, "e15": -0.09, "e24": 0.04, "e26": 0.06, "e31": -0.07, "e32": 0.03, "e33": 0.06, "e35": 0.0}, "d_pC_per_N": {"d11": 0.2, "d12": 0.6, "d13": -0.3, "d15": -4.8, "d24": 3.1, "d26": 4.4, "d31": -2.0, "d32": 0.4, "d33": 1.8, "d35": 0.6}, "elastic_constants_GPa": {"C11": 72.0, "C12": 28.2, "C13": 34.1, "C22": 69.0, "C23": 33.5, "C33": 67.4, "C44": 15.4, "C55": 19.2, "C66": 14.7, "C15": 6.3, "C25": -2.6, "C35": -1.3, "C46": -1.0}}, "structure": {"cell": {"a": 16.352, "b": 4.411, "c": 7.682, "beta": 117.47}, "sites": [["Mg", "2a", 0, 0, 0], ["Mg", "2a", 0.2435, 0, 0.9087], ["Zn", "2a", 0.4933, 0, 0.4899], ["Zn", "2a", 0.7493, 0, 0.4176], ["Te", "2a", 0.0528, 0, 0.7055], ["Te", "2a", 0.3096, 0, 0.3157], ["Te", "2a", 0.5658, 0, 0.2431], ["Te", "2a", 0.8096, 0, 0.8002]], "relaxed_in": "r²SCAN+rVV10", "starting_structure": "a calculated one from the Alexandria database"}, "ground_state": {"method": "r²SCAN+rVV10", "program": "dft", "energy_above_hull_meV_per_atom": 23, "magnetic_order": "none"}, "notes_on_the_results": {"notes": ["The longitudinal e is largest in size along (x, y, z) = (0.86, 0.00, 0.50), at −0.09 C/m². Of that, +0.59 comes from the electrons with the atoms held, and −0.68 from the atoms' shifts.", "A plate's most nearly longitudinal thickness vibration has a coupling k² of up to 0.1%, with the plate's normal along (x, y, z) = (−0.85, 0.00, 0.53). Along it, the static permittivity with the cell held is 8.7, and the stiffness against stretching is 64 GPa. A shear thickness vibration's k² is up to 0.5%, with the normal along a. Its motion is along (x, y, z) = (−0.12, 0.00, 0.99), with an e of 0.09 C/m² in size and a stiffness at zero field of 18.4 GPa. The static permittivity along that normal is 9.0.", "In a film that its substrate holds in the plane, the transverse coefficient e₃₁,f, which is the charge on its faces for a stretch in the plane, is up to 0.13 C/m² in size, with the film's normal along (x, y, z) = (0.87, 0.00, 0.49). With that normal, e₃₁,f is +0.13 C/m² for a stretch along (x, y, z) = (−0.49, 0.00, 0.87), against +0.09 for one across that. Of the +0.13, −0.50 comes from the electrons with the atoms held, and +0.63 from the atoms' shifts, to which the vibration at 249 cm⁻¹ (84% Mg and 16% Te, by kinetic energy) gives +0.32. The harvesting figure e₃₁,f²/ε is up to 0.20 GPa, with the normal along (x, y, z) = (0.87, 0.00, 0.49), where the film's relative permittivity is 9.0.", "In size, the largest longitudinal d is 2.5 pC/N, along (x, y, z) = (−0.86, 0.00, 0.51). The largest voltage coefficient g of a plate with electrodes on its faces, which is d over the free crystal's permittivity, both along its normal, is 32.6 mV m/N, along (x, y, z) = (−0.85, 0.00, 0.52). The largest shear coefficient of any cut is 5.4 pC/N in size, with the field along b, and the shear in a plane that contains the field. The hydrostatic coefficient, which is the polarisation that an equal pressure on all sides gives, is 0.5 pC/N in size.", "No total e here reaches 0.1 C/m², and two programs' values can differ by 0.02 C/m², so e and the figures that follow from it are rough.", "The remaining notes are on the crystal's structure and ground state.", "Another structure of this formula, one from Alexandria in space group I-42d, lies 7 meV per atom below the crystal."]}, "run_times": {"this_property": ["r²SCAN+rVV10 finite-difference Γ-point phonons with their ground state (8 atoms, 60 k-points): 2.0 min on 16 vCPUs (Intel Xeon).", "r²SCAN DFPT permittivity and Born charges with their ground state (8 atoms, 60 k-points, 270-point k-mesh for the density and further k-points of its own for the field's response): 78 s on 16 vCPUs (AMD EPYC).", "r²SCAN+rVV10 single point with Berry-phase polarisation, 5 runs (8 atoms, 144 k-points): 62 to 63 s each on 4 vCPUs (Intel Xeon), summing to 5.2 min.", "r²SCAN+rVV10 single point with Berry-phase polarisation, 4 runs (8 atoms, 144 k-points): 7 to 18 s each on 16 vCPUs, summing to 41 s.", "Together these used 85 vCPU-minutes."]}}